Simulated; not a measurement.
{"formula": "KLiWBr6", "space_group": "P-31c", "property": "refractive index and optical absorption", "method": {"name": "r²SCAN+U+rVV10 by independent particles, moved to HSE06's gap, without excitons, local fields, phonons or spin–orbit coupling", "program": "dft", "known_error": "We have no test on magnets, and in our tests on 54 other crystals with direct gaps over 1.2 eV, it missed the refractive index measured below the gap by 3% on average."}, "notes": ["In a magnet one shift for all transitions is crude, and those within an ion's own shell, which colour many such crystals, are missing. If p, d or f levels of W form a band edge, spin–orbit coupling mixes them, which can brighten a weak or forbidden transition, though not one that parity forbids.", "Spin–orbit coupling, which is left out, may change the gap and this spectrum.", "The onsets share the error of HSE06's gap. In our one test on a magnet of a 4d or 5d metal HSE06's gap was about 2 eV wider than the measured one, and in 44 magnetic insulators of 3d metals it missed by 0.7 eV on average.", "The remaining notes are on the crystal's structure and ground state.", "The magnetic orders were compared without spin–orbit coupling, which is strong on W, and can change which is lowest.", "r²SCAN+U+rVV10 can choose the wrong magnetic order, or give one to a crystal that really has none."], "caution": "The crystal's structure or ground state is in some doubt; see the notes after the results.", "values": {"refractive_index_at_long_wavelengths": 2.01, "electronic_permittivity": 4.03, "refractive_index_at_589_nm": 2.11, "refractive_index_at_589_nm_by_polarisation": {"across c": 2.14, "along c": 2.05}, "birefringence_at_long_wavelengths": 0.037, "birefringence_at_589_nm": 0.092, "abbe_number": null, "onset_of_direct_absorption_at_1_per_μm_eV": 1.3, "onset_above_band_gap_eV": 0.25, "onset_of_direct_absorption_at_10_per_μm_eV": 3.57, "direct_absorption_at_589_nm_per_μm": 2.7, "efficiency_of_an_ideal_solar_cell_0.5_μm_thick_by_direct_absorption_percent": 19.9}, "structure": {"cell": {"a": 6.822, "c": 13.981}, "sites": [["K", "2b", 0, 0, 0], ["Li", "2c", "1/3", "2/3", 0.25], ["W", "2d", "2/3", "1/3", 0.25], ["Br", "12i", 0.0173, 0.3714, 0.6445]], "relaxed_in": "r²SCAN+U+rVV10 (U = 3 eV on W)", "starting_structure": "a calculated one from the Alexandria database"}, "ground_state": {"method": "r²SCAN+U+rVV10", "program": "dft", "energy_above_hull_meV_per_atom": 39, "magnetic_order": "ferromagnetic", "kind_of_order_is_decided_in_this_method": false}, "notes_on_the_results": {"notes": ["Every transition is moved down by 0.22 eV, which makes the least direct gap 1.25 eV, as in HSE06. The band gap in HSE06 is 1.05 eV, and without phonons nothing is absorbed between the two.", "The transition across r²SCAN+U+rVV10's least direct gap, at Γ, is weak: its Kane energy 2|p|²/m is 0.07 eV, as a mean over polarisations (0.11 across c and 0.00 along c). That is summed over the 2 transitions within about 0.03 eV of the lowest. The first transition at that point whose mean Kane energy is 1 eV or more lies 0.74 eV higher.", "The polarisations' onsets lie close together: their spread, from where one reaches 1 per μm to where all do, is 0.03 eV.", "Up to 8 eV, the mean ε₂, smoothed by 0.1 eV, has 5 peaks, of which the lowest in energy and the most prominent are 0.50 at 1.4 eV, 3.3 at 4.9 eV, 3.8 at 6.6 eV and 3.1 at 7.2 eV.", "Light of 589 nm lies above the direct gap, so the index there is the real part of a complex one, which we haven't tested and which can change fast with the wavelength. The mean index doesn't rise from 656 nm to 486, where it is 2.16 and 2.10, so it has no Abbe number.", "Sunlight (AM1.5G) offers 45.8 mA/cm² above the band gap of 1.05 eV, of which a film 500 nm thick on a mirror, with no reflection at its front, absorbs 29.1 by direct transitions. With only the radiative loss of a perfect absorber with that gap, a film's efficiency would be 19.9%.", "The remaining notes are on the crystal's structure and ground state.", "The magnetic order is undecided, since the lowest states are too close to rank with confidence.", "The gap depends on the order: in r²SCAN+U+rVV10 and on the same k-points, another state, with opposed spins and no net moment, has a gap that is 0.26 eV wider.", "The gap in r²SCAN+U+rVV10 may be too narrow, but a U on Mo or W can also open a gap in a crystal that is really a metal."]}, "run_times": {"this_property": ["HSE06 single point with band energies (18 atoms, 18 k-points, bands at 2 k-points, spin-polarised): 1.9 min on 16 vCPUs (Intel Xeon).", "HSE06 single point with band energies (18 atoms, 18 k-points, bands at 2 k-points, spin-polarised): 76 s on 32 vCPUs (AMD EPYC).", "PBEsol+U single point, 2 runs (18 atoms, 12 k-points, spin-polarised): 15 to 16 s each on 4 vCPUs (Intel Xeon).", "PBEsol+U search for the lowest filling of the orbitals (18 atoms, 12 k-points, spin-polarised, light settings): 74 s on 4 vCPUs (Intel Xeon).", "r²SCAN+U+rVV10 single point with independent-particle optics (18 atoms, 108 k-points, 178 bands, k·p interpolation between the k-points, spin-polarised): 80 s on 16 vCPUs (Intel Xeon).", "r²SCAN+U+rVV10 single point with independent-particle optics (18 atoms, 108 k-points, 1 k-point for the optics, 39 empty bands, spin-polarised): 44 s on 16 vCPUs (Intel Xeon).", "Together these used 1.8 vCPU-hours."]}}